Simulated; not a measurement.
{"formula": "NbNi15Cu4", "space_group": "P4/mmm", "property": "orbital make-up of the electronic states", "method": {"name": "r²SCAN, with Löwdin's projections of the states", "program": "our DFT code", "known_error": "In our tests on 61 crystals, our DFT code and VASP agreed within 0.05 eV on a centre and 1 point on a share nine times in ten, but another choice of orbitals often changes a share by 10 to 60% of itself, and typically moves a centre by 0.1 eV, or by 0.3 for an early metal's d and 0.7 for a metal's p."}, "notes": ["Our DFT code projects the states on free atoms' orbitals, made orthogonal by Löwdin's method, and our own script averages over energy, so counts and shares are approximate.", "A shell's centre is the mean energy of the middle 80% of its filled states, over all its element's atoms, and its marks are the means around their 10% and 90% points. Its count includes its share of the bonds, so a formally empty shell has one too.", "Energies are from the Fermi level, and states are counted down to −12 eV, or −17 for Nb 4d. A shell may have gaps between its marks, so its centre is a mean and needn't be a level. Weight in a distant band can pull a mark far out, and the centre too.", "Densities of states are of both spins, and are converged to about 5%, except beside narrow peaks and in dips. Those at the Fermi level are averaged over about 0.1 eV, so beside a steep edge they take in its tail.", "The rest of the states lies in shells that aren't named, such as most elements' outer s, or in no orbital, as between the atoms. Most metals' empty p shells aren't projected on, so their neighbours' counts and shares take in part of that weight.", "The remaining notes are on the crystal's structure and ground state.", "r²SCAN can give a metal moments that are too large, or that the real one lacks, and can choose the wrong order."], "caution": "The crystal's structure or ground state is in some doubt; see the notes after the results.", "structure": {"cell": {"a": 3.546, "c": 17.453}, "sites": [["Nb", "1a", 0, 0, 0], ["Ni", "1c", 0.5, 0.5, 0], ["Ni", "2e", 0, 0.5, 0.5], ["Ni", "2h", 0.5, 0.5, 0.2048], ["Ni", "2h", 0.5, 0.5, 0.4018], ["Ni", "4i", 0, 0.5, 0.1054], ["Ni", "4i", 0, 0.5, 0.3034], ["Cu", "2g", 0, 0, 0.2057], ["Cu", "2g", 0, 0, 0.4017]], "relaxed_in": "r²SCAN", "starting_structure": "a calculated one from the Alexandria database"}, "values": {"filled_shells": {"Nb 4d": {"electrons_per_atom": 4.4, "centre_eV": -3.57, "lower_mark_eV": -5.3, "upper_mark_eV": -1.2}, "Ni 3d": {"electrons_per_atom": 8.8, "centre_eV": -2.01, "lower_mark_eV": -4.0, "upper_mark_eV": -0.6}, "Cu 3d": {"electrons_per_atom": 9.7, "centre_eV": -3.02, "lower_mark_eV": -4.4, "upper_mark_eV": -1.2}}, "states_at_the_fermi_level_per_eV_per_atom": 0.74, "mean_states_per_eV_per_atom_in_ranges_from_the_fermi_level": {"−1.5 to 0 eV": 2.0, "−0.3 to 0 eV": 0.97, "0 to 0.3 eV": 0.78, "0 to 1.5 eV": 0.56}, "shares_at_the_fermi_level_percent": {"Ni 3d": 77, "Cu 3d": 7, "Nb 4d": 3, "the rest": 13}, "states_at_the_fermi_level_per_eV_per_atom_of_its_element": {"Nb 4d": 0.5, "Ni 3d": 0.76, "Cu 3d": 0.24}}, "ground_state": {"method": "r²SCAN", "program": "our DFT code", "energy_above_hull_meV_per_atom": 47, "magnetic_order": "ferromagnetic", "kind_of_order_is_decided_in_this_method": false}, "notes_on_the_results": {"notes": ["Within 1.5 eV of the Fermi level the density of states, per eV and atom and averaged over about 0.1 eV, is highest (2.94) at −0.90 eV. Within 1.5 eV of the Fermi level it is lowest (0.37) at +1.20 eV.", "The remaining notes are on the crystal's structure and ground state.", "The magnetic order is undecided, since the lowest states are too close to rank with confidence."]}, "run_times": {"this_property": ["Our DFT code, r²SCAN single point with density of states (20 atoms, 300 k-points, 1,444-point k-mesh for the density of states, spin-polarised): 5.2 min on 16 vCPUs (Intel Xeon)."]}}